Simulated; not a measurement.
{"formula": "Pd4AuSn", "space_group": "C2/m", "property": "plasma frequency and Fermi velocity", "method": {"name": "r²SCAN", "program": "The DFT code and BoltzTraP2 26.3.1", "known_error": "In our tests on 28 metals, its plasma frequencies missed the measured ones by 13% in the median and were mostly too high, most of all in the magnets Fe and FeSn, at 1.7 and 2.6 times the measured."}, "notes": ["BoltzTraP2 interpolated the bands from 1721 irreducible k-points. The sums over the Fermi surface are at 300 K, without spin–orbit coupling. The plasma frequency is Drude's, unscreened. All electrons are taken to have one mean free path λ, which isn't calculated. Correlations that make electrons heavier are left out."], "values": {"plasma_frequency_eV": 5.75, "rms_fermi_velocity_1e5_m_per_s": 7.0, "resistivity_times_mean_free_path_1e-16_ohm_m2": 10.8, "lowest_plasma_frequency_eV": 5.05, "highest_plasma_frequency_eV": 6.08, "resistivity_times_mean_free_path_along_best_axis_1e-16_ohm_m2": 9.72, "resistivity_times_mean_free_path_along_worst_axis_1e-16_ohm_m2": 13.5}, "structure": {"cell": {"a": 4.871, "b": 8.514, "c": 4.847, "beta": 106.2}, "sites": [["Pd", "4g", 0, 0.3349, 0], ["Pd", "4h", 0, 0.1658, 0.5], ["Au", "2a", 0, 0, 0], ["Sn", "2d", 0, 0.5, 0.5]], "relaxed_in": "r²SCAN", "starting_structure": "a calculated one from the Alexandria database"}, "ground_state": {"method": "r²SCAN", "program": "dft", "energy_above_hull_meV_per_atom": 42, "magnetic_order": "none"}, "notes_on_the_results": {"notes": ["The plasma frequency is 6.08 eV at 6° from [10−1], 6.07 along b and 5.05 at 6° from [101], with a root mean square of 5.75. On their own k-mesh, these sums have 0.42 states per eV and atom at the Fermi level.", "The resistivity times λ is 9.72 × 10⁻¹⁶ Ω m² at 11° from [10−1], 9.99 along b and 13.5 at 12° from [101], with a harmonic mean of 10.8."]}, "run_times": {"this_property": ["r²SCAN single point with band energies, 6 runs (6 atoms, 8×8×8 k-mesh): from 10 s (bands at 230 k-points) to 13 s (bands at 320 k-points) on 16 vCPUs (AMD EPYC), summing to 68 s.", "BoltzTraP2, band interpolation and Boltzmann transport, 3 runs (6 atoms, 4 bands): from 9 s (230 irreducible k-points) to 18 s (1,721 irreducible k-points) on 4 vCPUs (Intel Xeon), summing to 38 s.", "Together these used 21 vCPU-minutes."]}}